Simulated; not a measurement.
{"property": "adsorption energy", "adsorbate": "AlCl3", "adsorbate_name": "aluminium trichloride", "adsorbate_formula": "AlCl3", "surface": "α-cristobalite SiO₂(101) with 4.9 single silanols per nm²", "series": ["Adsorption of the methylaluminium chlorides on α-cristobalite SiO₂(101) with 4.9 single silanols per nm², changing the number of Cl", "Adsorption of compounds of Al on α-cristobalite SiO₂(101) with 4.9 single silanols per nm², changing the ligands", "Adsorption of the compounds MCl3 on α-cristobalite SiO₂(101) with 4.9 single silanols per nm², changing the central atom M", "Adsorption of AlCl3 on hydroxylated crystalline oxides, changing the oxide", "Adsorption of AlCl3 on hydroxylated SiO₂, changing its form and face", "Adsorption of AlCl3 on the metals, nitrides and oxides that meet in selective deposition, changing the surface", "Adsorption of AlCl3 on α-cristobalite SiO₂(101), changing how the surface is ended"], "definition": "The energy of the slab with one adsorbate, less those of the relaxed clean slab and the free adsorbate, so that a negative one means binding. It has no zero-point, thermal or spin–orbit term.", "method": "Plane-wave PAW DFT, with a dipole correction and Gaussian smearing of 0.01 eV, extrapolated to none. r²SCAN+rVV10 relaxed the slabs at a cutoff of 570 eV with the Γ point. rev-vdW-DF2, RPBE-D3, HSE06-D3 and ωB97M-V are self-consistent single points on those structures, at 510 eV (570 for ωB97M-V). D3 is the dftd3 library's, with zero damping for RPBE and Becke–Johnson damping for HSE06. The free adsorbate is in a box, at Γ. The DFT code's cutoffs are the middle of a smooth edge, and its single points have its search for lower electronic states. The slab's runs have no spin, and that with the adsorbate was tested for a magnetic state.", "slab": "The slab was cut from the bulk crystal, with two sheets of tetrahedra. Its lowest layers are held at the bulk's places, and their cut bonds are capped with H. Its top was annealed with the learned potential PET-MAD-S 1.6, and r²SCAN+rVV10 then chose among several forms. Its cell has 64 O, 32 Si and 16 H, and one adsorbate on one side, which is 0.61 per nm².", "search": "The learned potential PET-MAD with D3 and another learned potential proposed poses from 208 starts and 48 further moves. DFT took a few steps in 10 trials, and went on to relax 4. The search was for the whole molecule, and didn't look for its reactions, whose products may lie much lower. Starts were put in contact, so a barrier may lie between the gas and a structure here.", "known_errors": "Against 14 measured energies of small molecules on hydroxylated silica, r²SCAN+rVV10 failed our check. It missed them by 0.51 eV on average (95% of their mean), mostly binding too strongly, and changes between like cases by 0.30 eV (326%). The other methods' errors in the energies were 83% in rev-vdW-DF2, 78% in RPBE-D3, 101% in HSE06-D3 and 93% in ωB97M-V. All but one of those cases set a powder against the best site of a small patch of glass, which has deep hollows and strained Si. They leave out additions across a Si–O bond, by a rule made after the first results. On quartz, the one crystal, r²SCAN+rVV10's error was 5%. None of those adsorbates had Al or Cl. In 76 adsorptions of molecules on silicon and, less often, its oxide and nitride, mostly weak ones, the mean differences from our values corrected to CCSD(T) were 8% (0.05 eV) for r²SCAN+rVV10, 10% for rev-vdW-DF2, 12% for ωB97M-V, 15% for RPBE-D3 and 17% for HSE06-D3. In 70 random cases, two searches that were at least as thorough as this one differed by over 0.05 eV in five (by up to 1.2 eV, or about 50%), and in a sixth only one of them found a minimum with the molecule whole. So a lower structure is missed in a few per cent or more. In 25 cases, 1.3 to 2 times the area moved the energy by 0.02 eV on average (1%), and 0.19 at most. In 27 cases on nine crystalline faces, a slab half as thick again moved it by 0.01 eV on average (1%) and 0.08 at most, but on rutile TiO₂(110) the thickness moved it by up to 0.3 eV (12%).", "notes": ["The energies count from a single molecule, but its vapour can be largely dimers or larger clusters, from which it would bind less strongly."], "adsorption_energy_eV": {"r²SCAN+rVV10": -1.72, "rev-vdW-DF2": -1.52, "RPBE-D3": -1.38, "HSE06-D3": -1.77, "ωB97M-V": -1.68}, "agreement": "The 5 functionals agree on the sign. They span 0.39 eV, or 23% of r²SCAN+rVV10's value.", "the_same_from_half_of_Al2Cl6_eV": {"r²SCAN+rVV10": -1.0, "rev-vdW-DF2": -0.89, "RPBE-D3": -0.81, "HSE06-D3": -1.05, "ωB97M-V": -1.0}, "log10_of_the_desorption_rate_per_s": {"about": "Only an estimate, which takes the binding energy for the barrier. Its prefactor of 1e16 per second is assumed, and could be off by two or three powers of ten. Each 0.1 eV of error in the energy is about another, and r²SCAN+rVV10 mostly binds too strongly, so the true rate is probably higher, and may lie outside the range. A reaction may come first.", "150 °C": {"r²SCAN+rVV10": -4, "range_over_the_functionals": [-5, 0]}, "300 °C": {"r²SCAN+rVV10": 1, "range_over_the_functionals": [0, 4]}}, "in_r²SCAN+rVV10": {"geometry": {"about": "A bond here is a distance within 0.4 Å of the sum of two covalent radii, or 0.3 Å with H.", "binding": "Its Al is bonded to 1 O of the surface. It accepts 2 hydrogen bonds.", "bonds_to_the_surface": {"adsorbate Al (which had bonds to 3 Cl) to surface O (which had bonds to 1 H and 1 Si)": {"ang": [1.87], "bond_index_ICOBI": [0.4]}}, "hydrogen_bonds_ang": [{"surface O–H···Cl": 2.3}, {"surface O–H···Cl": 2.41}], "height_of_its_lowest_Cl_over_the_outermost_O_ang": 1.56, "its_most_changed_bonds_free_and_adsorbed_ang": {"Al–Cl": [[2.066, 2.143], [2.066, 2.118], [2.066, 2.088]]}, "angles_free_and_adsorbed_deg": {"at its bonded Al": [[120.0, 120.0, 120.0], [113.4, 115.7, 116.1]]}, "largest_move_in_the_slab_but_for_H_ang": {"O": 0.4}, "shortest_distance_to_its_periodic_images_ang": 9.53}, "parts_of_the_energy_eV": {"straining_the_slab": 0.46, "straining_the_adsorbate": 0.42, "joining_the_two_in_those_shapes": -2.6}, "rVV10's_term_within_the_whole_eV": -0.24, "bader_charges_e": {"net_on_the_adsorbate's_atoms": 0.03, "at_its_closest_bonds_before_and_after": {"adsorbate Al (which had bonds to 3 Cl)": [2.44, 2.5], "surface O (which had bonds to 1 H and 1 Si)": [-1.45, -1.54]}}, "dipole_of_the_free_adsorbate_debye": 0.0, "shift_of_the_vacuum_level_on_adsorption_eV": 0.56, "vibrations": {"about": "Harmonic and unscaled. The slab is fixed but for atoms bonded to the adsorbate (unless 6.5 or more times as heavy as their partner), so some modes are partly the slab's. The zero-point change is with all of it fixed. The adsorbed list has only modes with over 12% of their kinetic energy on the adsorbate, so it may lack the Al–O stretching against the surface, in which mostly the slab's lighter atom moves. Modes against the surface are rough, and those under 100 cm⁻¹ aren't listed.", "free_per_cm": [626, 624, 385, 200, 146, 145], "adsorbed_per_cm": [574, 533, 414, 308, 283, 171, 154, 117, 104], "change_of_zero_point_energy_on_adsorption_eV": 0.03}, "structure": {"about": "In Å, from the slab's nearest atom, with z along the outward normal.", "cell_ang": [[12.857, 0.0, 0.0], [-2.052, 12.692, 0.0], [0.0, 0.0, 29.0]], "adsorbate": ["Al -0.47 0.34 1.78", "Cl 1.28 0.16 2.91", "Cl -1.86 -1.25 2.09", "Cl -1.30 2.29 1.66"], "nearest_atoms_of_the_slab": ["O 0.00 0.00 0.00", "H -3.33 -0.48 0.50", "H 0.07 -0.97 -0.17", "H -3.37 2.92 0.59", "H -0.35 -3.21 0.43", "O -3.62 0.02 -0.28", "Si 0.15 0.91 -1.42", "O -4.00 3.50 0.15", "O -1.20 1.71 -1.69", "O 0.03 -2.89 -0.39", "O 1.40 1.91 -1.26"]}}, "orbital_levels_from_the_vacuum_eV": {"about": "A thin slab's edges differ from a thick crystal's, and may be those of either face. An empty level within 1.2 eV of the vacuum is left out.", "r²SCAN+rVV10": {"clean_slab_over_the_whole_zone": {"highest_filled": -8.31, "lowest_empty": -1.59}, "free_adsorbate": {"highest_filled": -8.32, "lowest_empty": -1.8}, "with_the_adsorbate_on_the_mesh": {"highest_filled": -8.14, "lowest_empty": -2.09, "shares_of_those_on_the_adsorbate": [0.97, 0.05]}}, "HSE06": {"clean_slab_over_the_whole_zone": {"highest_filled": -9.17, "lowest_empty": -1.4}, "free_adsorbate": {"highest_filled": -9.01, "lowest_empty": -1.85}, "with_the_adsorbate_on_the_mesh": {"highest_filled": -8.8, "lowest_empty": -1.89, "shares_of_those_on_the_adsorbate": [0.97, 0.09]}}}, "runs_below": "They are those on the slab with its adsorbate, and any that ran out of memory. The references' had like inputs, and are left out with their warnings. The first steps were stopped after six on purpose, which the DFT code can call a failure.", "run_times": ["relaxations with a learned potential, and not DFT (116 atoms): 43 s on one shared H100.", "search for poses with the learned potential PET-MAD-S 1.6.0 and D3 (116 atoms): 1,612 s on 16 vCPUs (AMD EPYC).", "r²SCAN+rVV10 first steps from several poses in the DFT code, 3 runs (116 atoms): 170 to 355 s each on 8 vCPUs (AMD EPYC).", "r²SCAN+rVV10 relaxation, 4 runs (116 atoms): 39 to 94 s each on 8 vCPUs (AMD EPYC).", "r²SCAN+rVV10 forces at displaced structures, for vibrations, in the DFT code (116 atoms): 1,197 s on 8 vCPUs (AMD EPYC).", "r²SCAN+rVV10 single point, 2 runs (116 atoms): 141 to 242 s each on 8 vCPUs (AMD EPYC).", "rev-vdW-DF2 and RPBE single points (116 atoms): 47 s on 8 vCPUs (AMD EPYC).", "HSE06 single point (116 atoms): 12 s on one H200.", "ωB97M-V single point (116 atoms): 23 s on one H100."]}